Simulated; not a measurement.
{"step": "SiH3CH3* → CH3* + SiH3*", "covered_by": "acac*, 3 in the cell, or 1.9 a nm²", "abbreviations": {"acac": "acetylacetonate, C5H7O2"}, "face": "NiSi(111)", "about": "Part of a network of reactions for the thermal atomic layer deposition of NiSi on itself. The slab was cut from the crystal at rev-vdW-DF2's lattice (a = 5.156, b = 3.364, c = 5.600 Å), and is 8.2 Å thick, with its lowest 57% of atoms held and Ni and Si outermost. In rev-vdW-DF2 it had the lowest surface energy, by only 1 to 3%, of 39 endings of 9 low-index faces that aren't polar, each in its smallest cell, at chemical potentials midway between those of the film's equilibria with its two neighbouring solids. In rev-vdW-DF2's tests of this slab with Cl, CO and an adatom, a finer k-mesh than the energies' moved an energy of adsorption by up to 0.01 eV (0.8%), a wider cell (where the site was the same) by 0.009 eV (0.7%), and more held layers by 0.03 eV (2.3%), where the percentages are of those energies' mean size.", "method": "Plane-wave PAW DFT in our DFT code. rev-vdW-DF2 made the structures and vibrations, from starts that learned potentials proposed, and r²SCAN+rVV10, optB88-vdW and RPBE are single points on those structures. optB88-vdW is close kin to rev-vdW-DF2, so their agreement shows little. RPBE has no dispersion, so it binds large fragments too weakly, to the slab and to each other. A star marks what is adsorbed. Energies are electronic, with no zero-point energy unless they say so. PET-MAD ran with D3 dispersion. The slab is Ni56Si64, with its lowest 68 atoms held, in a cell of 1.54 nm² by 25 Å, with a dipole correction. Its k-mesh is 2×2 shifted for structures and 3×3 shifted for energies, which are extrapolated from a Gaussian smearing of 0.2 eV. Each energy had a search for lower electronic states. rev-vdW-DF2's also tested for a magnet, and the other methods have spin only where it found one. In a bond or a structure the slab's atoms are marked (s) and the layer's (l), and z is from the slab's highest atom under the layer alone. Atoms count as bonded within 1.22 times the sum of their covalent radii plus 0.1 Å, and hollows of different stacking aren't told apart. Wavenumbers are with the slab held still, so by the reduced mass the stretch of a bond to one of its atoms is too low, by up to about half where that atom is much the lighter. The layer is held still too, so the stretch of a heavy atom's bond to one of its light atoms can be several times too low. The layer's copies are spectators, and whatever the equation names is added to them. Every structure has that same count, which stay whole on the slab but are arranged anew, and its energy is taken against the layer alone, as its own search arranged it, which needn't be the lowest way. What is added can squeeze the spectators into the rest of a small cell, which can cost more than on a wide face at this coverage. Only a metal atom that is added, bare or in a complex, may bond to spectators, and not if one of its ligands is their like. Any other bond to one counts as another species, and so as another step. Whether such a layer would form, or last at a process's temperature, isn't tested here. Each reactant and product is at its lowest found, in a cell of its own with the whole layer. But SiH3CH3* was sought by landing the free molecule, so a lower form may lie behind a barrier. A path may pass through such a form, and the values still count from the given one.", "the_layer_alone_in_rev-vdW-DF2": {"copies_by_their_bonds": {"C to 1 Ni; C to 1 Si; O to 1 Si (×2)": 2, "C to 1 Si (×2); O to 1 Ni; O to 1 Si": 1}}, "search": "The learned potential PET-MAD began 18 scans and 40 guesses with the bonds half made, tried tops in 112 further arrangements of the spectators, and refined the lowest. DFT tried 2 of its lowest paths, and a lower one may exist. Moves between sites, of the spectators too, are taken to be faster than the step.", "known_errors": ["Against 15 barriers of small molecules on Ru, Rh, Ir and NiAl, derived from measurements (three are those of functionals that match molecular beams, one of them RPBE), the mean absolute error was 0.41 eV (46% of the mean size) in rev-vdW-DF2, 0.50 (55%) in r²SCAN+rVV10, 0.35 (39%) in optB88-vdW and 0.16 (18%) in RPBE. On average rev-vdW-DF2 put the 7 from the gas 0.56 eV (77%) too low, the 5 splittings on the surface 0.29 eV (31%) too low and the 3 recombinations 0.28 eV (22%) too high. In rev-vdW-DF2, 29 differences between them of over 0.2 eV (0.87 on average) were 58% off, and 86% had the right sign. So rev-vdW-DF2 missed our pass mark (0.2 eV and 25%, with differences under 50% off and 85% right in sign). RPBE met it. Trends between faces are barely tested. No measured case had a halogen, a precursor or a large ligand, or was on Mo or a silicide.", "That check is of clean faces. Among spectators only two values were checked, water's binding among O on Ru and CO's barrier to burning among O on Rh (with 0.44 of a layer, against the measured 0.5), and the mean absolute error was 0.18 eV (20% of the mean size) in rev-vdW-DF2, 0.33 (37%) in r²SCAN+rVV10, 0.18 (21%) in optB88-vdW and 0.27 (30%) in RPBE. These are too few for a pass.", "A lower arrangement may exist. A fragment that is no step's reactant has seldom had such a start.", "Of 161 random states and tops on covered faces, a search twice as long from another seed found one lower by over 0.1 eV for 29 (18%), by 1.12 eV at most, and only a higher one for 25. It found one for 1 of the 2 that had none.", "In 14 random cases with no spin in the narrower cells, VASP's r²SCAN+rVV10 gave the saddles' heights over their two ends within 0.008 eV of this program's on average (1.0% of their mean size), and 0.04 eV at worst."], "outcome": "On the lowest proposed path DFT couldn't converge this step's saddle, so the barrier is only an estimate, which may be too high or too low. The top is no stationary point: DFT relaxed it with its reacting coordinates held where PET-MAD's path was highest, and with springs on any other bond within the adsorbate that was about to part. ", "top_above_the_reactants_eV": {"clean": {"r²SCAN+rVV10": 1.28, "optB88-vdW": 1.41, "RPBE": 1.51}}, "top_above_the_free_molecule_eV": {"clean": {"r²SCAN+rVV10": 0.86, "optB88-vdW": 0.99, "RPBE": 1.66}}, "top_above_the_products_eV": {"clean": {"r²SCAN+rVV10": 2.67, "optB88-vdW": 2.61, "RPBE": 2.65}}, "reaction_energy_eV": {"covered": {"rev-vdW-DF2": -0.9, "r²SCAN+rVV10": -1.1, "optB88-vdW": -0.86, "RPBE": -0.78, "range": "0.32 eV, 35% of their mean size (0.24 eV without RPBE)", "signs": "agree"}, "clean": {"rev-vdW-DF2": -1.2, "r²SCAN+rVV10": -1.39, "optB88-vdW": -1.2, "RPBE": -1.14}}, "in_rev-vdW-DF2": {"apart": {"SiH3CH3*": "it lies clear of the slab", "CH3*": "C to 1 Si", "SiH3*": "Si to 1 Si"}, "at_the_top": {"bonds_to_the_slab_Å": {"C1–Si(s)": [2.14], "Si5–Ni(s)": [2.22], "Si5–Si(s)": [2.49], "H7–Ni(s)": [1.57]}, "own_bonds_Å": {"C1–H2": 1.11, "C1–H3": 1.1, "C1–H4": 1.1, "C1–Si5": 2.27, "Si5–H6": 1.48, "Si5–H7": 1.76, "Si5–H8": 1.5}, "bader_charge_e": -0.22, "bader_charges_e": {"C1": -0.68, "H2": 0.03, "H3": 0.03, "H4": 0.06, "Si5": 1.97, "H6": -0.63, "H7": -0.35, "H8": -0.65}, "work_function_eV": {"the_layer_alone": 3.85, "with_it": 3.68}, "wavenumbers_cm-1": "146i 102 132 167 207 311 366 460 577 651 719 731 777 883 903 1206 1352 1385 1603 2105 2197 2896 2954 3051", "to_the_nearest_spectators_Å": ["H4–O(l) 2.58", "H4–H(l) 2.60", "Si5–O(l) 3.19"]}}, "notes": ["Some of the clean face's values are from a cell of another width.", "The two faces' tops are bound in unlike ways, so their difference includes a change of path.", "In RPBE the reactant lies above the free molecule at this structure, so barriers and rates from that state mean little there."], "run_times": ["a search for a fragment's layers with the learned potential PET-MAD (190 atoms): 1,984 s on 16 vCPUs (AMD EPYC).", "anneals by molecular dynamics, and relaxations with a learned potential, and not DFT (162 atoms): 159 s on one shared H100.", "relaxations with a learned potential, and not DFT (162 atoms): 2 s on one shared H100.", "rev-vdW-DF2 relaxation of a slab in our DFT code, 4 runs (162 atoms): 160 to 664 s each on 16 vCPUs (AMD EPYC).", "rev-vdW-DF2 single point on a slab in our DFT code, with a search for lower electronic states, 4 runs (162 to 170 atoms): 59 to 921 s each on 16 vCPUs (AMD EPYC).", "a search for a fragment's poses with the learned potential PET-MAD (128 atoms): 429 s on 16 vCPUs (Intel Xeon).", "a search for a step's saddles with the learned potential PET-MAD, 2 runs (128 to 170 atoms): 4,250 to 4,521 s each on 16 vCPUs (Intel Xeon).", "a search for a fragment's poses among spectators with the learned potential PET-MAD (170 atoms): 2,317 s on 16 vCPUs (Intel Xeon).", "rev-vdW-DF2 search for a saddle and its ends in our DFT code, with the learned potential PET-MAD choosing the steps (170 atoms): 7,018 s on 16 vCPUs (AMD EPYC).", "r²SCAN+rVV10 single point on a slab in our DFT code, with a search for lower electronic states, 2 runs (162 to 170 atoms): 350 to 371 s each on 16 vCPUs (AMD EPYC, Intel Xeon).", "optB88-vdW single point on a slab in our DFT code, with a search for lower electronic states, 2 runs (162 to 170 atoms): 77 to 194 s each on 16 vCPUs (AMD EPYC, Intel Xeon).", "RPBE single point on a slab in our DFT code, with a search for lower electronic states, 2 runs (162 to 170 atoms): 61 to 118 s each on 16 vCPUs (AMD EPYC, Intel Xeon).", "rev-vdW-DF2 force constants of an adsorbate by finite differences in our DFT code, 2 runs (170 atoms): 781 to 946 s each on 16 vCPUs (Intel Xeon)."]}